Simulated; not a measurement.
{"formula": "Na4PbO4", "space_group": "P-1", "property": "lattice thermal conductivity", "of": {"temperature_K": 600}, "method": {"name": "the phonons' Boltzmann equation with three-phonon, four-phonon and isotope scattering, and wave-like tunnelling between branches, on forces from r²SCAN", "program": "The DFT code, phono3py 4.13 and FourPhonon 1.3, with our own scripts for the force constants", "known_error": "In our tests near 300 K, some in PBEsol, crystals that were too anharmonic for this method or had imaginary modes came out at 0.3 to 4 times the measured value."}, "notes": ["The crystal is taken as perfectly ordered, and any mixing of its elements on one kind of site, as in a solid solution, would usually lower the conductivity, and greatly if their masses differ widely.", "Wavevectors q are in the reciprocal axes of the conventional cell.", "The vibrations are calculated without spin–orbit coupling, which can shift them with such heavy atoms.", "The remaining notes are on the crystal's structure and ground state.", "The gap in r²SCAN is typically 20 to 30% too narrow, by our tests."], "caution": "Some of these results are doubtful; see the notes after them.", "values": {"conductivity_W_per_m_K": null}, "structure": {"cell": {"a": 5.931, "b": 5.936, "c": 8.965, "alpha": 70.93, "beta": 82.49, "gamma": 68.76}, "sites": [["Na", "2i", 0.2214, 0.1121, 0.2054], ["Na", "2i", 0.2357, 0.9808, 0.5677], ["Na", "2i", 0.2461, 0.564, 0.4086], ["Na", "2i", 0.2518, 0.7481, 0.9949], ["Pb", "2i", 0.225, 0.3389, 0.7709], ["O", "2i", 0.0107, 0.1155, 0.8041], ["O", "2i", 0.0147, 0.685, 0.6225], ["O", "2i", 0.3419, 0.348, 0.9734], ["O", "2i", 0.4915, 0.1996, 0.6146]], "relaxed_in": "r²SCAN", "starting_structure": "a calculated one from the Materials Project"}, "ground_state": {"method": "r²SCAN", "program": "dft", "energy_above_hull_meV_per_atom": 22, "magnetic_order": "none"}, "notes_on_the_results": {"notes": ["The conductivity isn't settled, since in displacements as large as thermal motion's at 600 K the cubic forces are 32.9% of the harmonic ones, and we trust force constants of the lattice at rest only up to 30%. The fitted force constants give no imaginary phonon.", "Its phonons' widths are on average 9.0% of their frequencies, where we trust this perturbation theory only up to 8%. Without four-phonon scattering, whose calculated rates are unsure once they are so high, the mean width would be 5.5%. The solution itself came to 1.38 W/(m K), as a mean over directions. That and the figures below may be far off, and count as no values. In our tests, crystals that were too anharmonic mostly came out at 0.4 to 0.9 times their measured conductivities, but CuI at 4 times. The force constants were fitted to the forces in 142 randomly displaced supercells, with Born charges found by perturbation theory with r²SCAN.", "By direction, the solution came to 1.36 W/(m K) along a, 1.41 along b and 1.27 along c, and its principal values are 1.26, 1.34 and 1.55. The lowest lies 27° from c.", "The heat capacity is 2.58 MJ/(m³ K). In displacements as large as classical thermal motion's, the cubic forces are 33% of the harmonic ones. The strongest bonds set that figure, which says little of a loosely held atom. Over all the modes, most of which carry little heat, the phonons' widths are on average 9.0% of their frequencies, and would be 5.5% without four-phonon scattering. Four-phonon collisions make 15% of the scattering of those that carry the heat.", "Half of the heat is carried by phonons below 39 cm⁻¹, and nine tenths below 143, in a spectrum that reaches 609 and whose widest gap runs from 382 to 513. Half is carried by free paths of over 12 nm, in modes that hold 0.57% of the heat capacity. Half is carried by phonons that are faster than 2.2 km/s, and half by those that live longer than 4.9 ps. These medians follow whichever modes still carry the heat, so more scattering can raise them.", "By frequency, in steps of 25 cm⁻¹ from zero, the shares of the heat are 20, 44, 19, 3, 3, 2, 2, 2 and 1%, with 5% above 225. By branch, counted from the lowest at each wavevector, the first 6 carry 24, 35, 19, 3, 3 and 1%, and the other 48 together 15%.", "These are the 8 modes with the largest shares of the heat on this mesh of 405 wavevectors, each with its number of equivalent wavevectors, its frequency, speed and lifetime, and their joint share: branch 2 at q = (0, 0, 1/5), ×2, 18 cm⁻¹, 2.4 km/s, 42 ps, 3.8%; branch 3 at q = (1/9, 0, 0), ×2, 29 cm⁻¹, 4.2 km/s, 12 ps, 2.8%; branch 2 at q = (0, 1/9, 1/5), ×2, 22 cm⁻¹, 2.4 km/s, 30 ps, 2.6%; branch 3 at q = (0, 1/9, 0), ×2, 30 cm⁻¹, 4.2 km/s, 10 ps, 2.4%; branch 1 at q = (0, 1/9, 0), ×2, 16 cm⁻¹, 2.4 km/s, 27 ps, 2.2%; branch 1 at q = (1/9, 1/9, 0), ×2, 18 cm⁻¹, 2.3 km/s, 29 ps, 2.1%; branch 3 at q = (0, 0, 1/5), ×2, 34 cm⁻¹, 4.1 km/s, 7.9 ps, 2.1%; branch 2 at q = (1/9, 1/9, 0), ×2, 19 cm⁻¹, 2.4 km/s, 26 ps, 2.0%. The modes nearest Γ also stand for the longer waves that the mesh misses, so their shares, and those of the lowest frequencies, depend on the mesh.", "It would be 13% higher without four-phonon scattering, the same with one isotope of each element, and the same by relaxation times, which treat every collision as resisting the flow. Tunnelling between modes gives 34% of it, or 0.48 W/(m K), which is left out of the shares of the heat above. Our own correction for the longest sound waves, which phono3py's mesh samples poorly, gives 11% of the conductivity. In grains of 100 nm, whose walls scatter every phonon, it is 1.21 W/(m K), or 88% as much. That includes 0.48 W/(m K) of tunnelling, which was calculated again with the walls' scattering added to the modes' widths. Of the heat in those grains, tunnelling aside, half is carried below 45 cm⁻¹ and nine tenths below 166, and the lowest three branches carry 73%. With tunnelling, the conductivity within such a grain is 1.21 W/(m K) along a, 1.24 along b and 1.09 along c. Tunnelling isn't calculated again for the mean values without four-phonon scattering and with one isotope of each element, but is held at 0.48 W/(m K).", "By the fitted force constants, the lowest optical mode at Γ is 64 cm⁻¹, with 83% of its kinetic energy on Pb; and the lowest mode of the waves that double the cell, at q = (0, 0, 1/2), is 29 cm⁻¹, with 66% of its kinetic energy on Pb, 22% on Na and 12% on O. Under 40 cm⁻¹ the fit can be off by tens of cm⁻¹, and can hide a weak instability. A mode can be low because its atoms are heavy, so these shares needn't show which atom is held most loosely.", "At 600 K its phonons are strongly damped. Heat then also shifts their frequencies, which is left out, and can change the value by a third or more.", "A separate calculation of its harmonic spectrum, by frozen waves, found no imaginary mode at its own wavevectors.", "The remaining notes are on the crystal's structure and ground state.", "Learned potentials relaxed some other structures of this formula and put them higher, and DFT didn't calculate them, so one may still be lower."]}, "run_times": {"this_property": ["Drawing of randomly displaced supercells: 4 s on 4 vCPUs (Intel Xeon).", "r²SCAN single point, 136 runs: from 13 s (54 atoms, 2×2×2 k-mesh) to 2.1 min (90 atoms, 6 k-points) on 4 vCPUs, summing to 1.7 h.", "r²SCAN single point, 7 runs: from 5 s (54 atoms, 2×2×2 k-mesh) to 18 s (90 atoms, 6 k-points) on 16 vCPUs, summing to 81 s.", "r²SCAN single point, 3 runs: from 3 s (90 atoms, 2×2×2 k-mesh) to 3 s (72 atoms, 12 k-points) on one H100 GPU, summing to 10 s.", "r²SCAN DFPT permittivity and Born charges with their ground state (18 atoms, 60 k-points, further k-points of its own for the field's response): 5.8 min on 4 vCPUs (Intel Xeon Platinum 8488C).", "phono3py and FourPhonon, phonon Boltzmann transport with three-phonon scattering and randomly sampled four-phonon processes, after a fit of force constants to given forces (18 atoms, 405 three-phonon q-points): 13 min on 16 vCPUs (Intel Xeon).", "Together these used 11 vCPU-hours and 10 s of an H100."]}}